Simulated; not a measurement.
{"formula": "TeO2", "space_group": "C2/c", "property": "point defect", "of": {"defect": "F on O's site"}, "method": {"name": "r²SCAN+rVV10 supercell at one k-point, searched from several starting structures in PBEsol, corrected for its size, and set against HSE06's band edges", "program": "VASP 6.6.1, with our DFT code for the band edges and the permittivity, and pydefect 0.10.1 for the correction"}, "notes": ["Charges from +1 to −1 were calculated, in a supercell of 48 atoms whose images lie 9.5 Å apart. There, at one mean-value k-point, away from Γ, VASP relaxed eleven defect structures with PBEsol, and then, with r²SCAN+rVV10, the best at each charge that the defect held. A relaxation stops, often at its first step in the second functional, once it is predicted to gain under 4 meV more in the first or 8 meV in the second, and that gain is counted. One that runs out of steps may have up to 50 meV left. The size correction (after Kumagai and Oba) uses a static permittivity of 5 to 21 by axis.", "The remaining notes are on the crystal's structure and ground state.", "The gap in r²SCAN+rVV10 is typically 20 to 30% too narrow, by our tests."], "caution": "Some of these results are doubtful; see the notes after them.", "structure": {"cell": {"a": 7.236, "b": 4.925, "c": 5.256, "beta": 101}, "sites": [["Te", "4e", 0, 0.1785, 0.25], ["O", "8f", 0.1559, 0.0791, 0.6155]], "relaxed_in": "r²SCAN+rVV10", "starting_structure": "a calculated one from the Alexandria database"}, "values": {"host_band_gap_eV": 3.77, "stable_charges": [1, -1], "further_charges_may_be_stable": true, "transition_levels": [{"charges": "+1/-1", "above_valence_band_eV": 2.49, "below_conduction_band_eV": 1.28}], "formation_energy_with_fermi_level_at_valence_band_top_eV": {"+1": -1.17, "0": 1.4, "-1": 3.81}, "formation_energy_with_fermi_level_in_mid_gap_eV": 0.72, "growth_for_these_energies": {"favours_the_defect": "most", "chemical_potentials_from_elements_at_0_K_eV": {"F": -2.99, "O": -1.67}, "in_equilibrium_with": ["elemental Te", "solid Te₂O₃F₂ from the Materials Project"]}, "capture_of_a_carrier": {"charge_before": -1, "captures": "hole", "zero_phonon_line_eV": 2.42, "relaxation_energy_eV": 0.85, "mean_phonon_energy_meV": 39, "huang_rhys_factor": null, "classical_barrier_to_nonradiative_capture_eV": 0.73, "emission_peak_if_radiative_eV": 1.57, "emission_width_at_300_K_eV": 0.54}}, "ground_state": {"method": "r²SCAN+rVV10", "program": "our DFT code", "energy_above_hull_meV_per_atom": 11, "magnetic_order": "none"}, "notes_on_the_results": {"notes": ["Aligned by the mean electrostatic potential, HSE06's valence-band top lies 0.49 eV below r²SCAN+rVV10's, and its conduction-band bottom 0.29 eV above r²SCAN+rVV10's, whose gap is 2.99 eV with the supercell's settings. These values leave out spin–orbit coupling, which narrows the ground state's gap by 0.05 eV. Unless it is said below, a deep level stays put while those edges move, so its depth changes by that edge's shift.", "The level (+1/−1) takes more than one electron at once, but there the charge 0 lies 0.07 eV higher, so near that a negative U isn't shown.", "At a charge of +1, it has 1 Te at 2.00 Å, where O had 2 Te at 1.92 to 2.09 Å (of which 1 Te is now 2.46 Å away). At a charge of −1, it has 2 Te at 2.15 to 2.55 Å and 1 O at 2.56 Å, where O had 3 Te at 1.92 to 2.73 Å and 1 O at 2.61 Å (of which 1 Te is now 2.90 Å away), and lies 0.5 Å off the site, and one Te atom has moved 0.8 Å away from the defect's site.", "At a charge of −1 the defect can capture a hole from the valence-band top, which frees 2.42 eV. The atoms then move, by 7.4 amu^½ Å in mass-weighted distance, and give 0.85 eV to phonons, so the emission peaks at 1.57 eV. Of that relaxation, 0.17 eV is the correction for the cell's size, mostly for the ions' polarisation beyond it. The motion and its forces are only those within the cell. By the forces that set off that motion, the phonons' mean energy is 39 meV, and so the Huang–Rhys factor is 22. That makes the band 0.43 eV wide at half its height in the cold, and 0.54 eV at 300 K. The two states' parabolas cross 0.73 eV up, which is the classical barrier to capture without light. Any error in HSE06's gap passes into these energies. This capture is at the level (0/−1), 2.42 eV above the valence-band top and 1.35 eV below the conduction-band bottom. That isn't among the levels above, since the state at a charge of 0 misses being stable by 0.07 eV where it comes nearest. In that state, with one unpaired electron and 60% of the atoms' spin on one Te, it has 3 Te at 2.15 to 2.59 Å and 1 O at 2.55 Å, where O had 3 Te at 1.92 to 2.73 Å and 1 O at 2.61 Å, and lies 0.3 Å off the site. Stiff modes rule the phonons' mean energy, and far softer ones the atoms' motion, so that Huang–Rhys factor can't be trusted. In our tests in GaN, this method's emission peaks were 0.15 to 0.9 eV too low.", "F₂ and O₂ are taken as no richer than at 1000 K and 1 bar, and all else is at 0 K. With the Fermi level less than 1.17 eV above the valence-band top its energy is below zero, so it would form until it had pushed the Fermi level back.", "Only the nearest neighbours are listed, so longer bonds may be left out. HSE06 often makes so wide a gap too narrow, by a few tenths of an eV or, in the widest, by over 2 eV, so levels may lie further from one edge or both than is given, and one just inside the true gap may be missed. The edges' error also passes into the formation energies of charged states, and of those with a shallow or localised carrier.", "The remaining notes are on the crystal's structure and ground state.", "The crystal lies 11 meV per atom above another structure of this formula, a measured one (COD 1530871) in space group P4_32_12, whose strongest bonds, judged by their lengths, form a three-dimensional network."], "on_the_method": {"known_error": "Twenty donors' levels were 0.15 eV from measured ones on average, but the seven deeper than 0.1 eV were 0.4 off and the worst 1.4; formation energies were 0.5 eV off for Schottky and Frenkel pairs, nearly all in halides, and a like calculation of neutral oxygen vacancies was 0.8 eV off."}}, "run_times": {"this_property": ["Our DFT code, r²SCAN single point, 2 runs (6 atoms): 4 s (128 k-points) and 5 s (400 k-points) on 4 vCPUs (AMD EPYC).", "Our DFT code, r²SCAN single point with band energies, 3 runs (6 atoms, 128 k-points): from 5 s (bands at 58 k-points) to 10 s (bands at 180 k-points) on 4 vCPUs (AMD EPYC), summing to 20 s.", "Our DFT code, HSE06 single point with band energies (6 atoms, 75 k-points, bands at 4 k-points): 20 s on 16 vCPUs (AMD EPYC).", "Our DFT code, r²SCAN single point with band energies (6 atoms, 192 k-points, bands at 4 k-points): 8 s on 4 vCPUs (AMD EPYC).", "Our DFT code, r²SCAN DFPT Γ-point phonons, permittivity and Born charges with their ground state (6 atoms, 128 k-points, further k-points of its own for the field's response): 16 s on 16 vCPUs (AMD EPYC).", "pydefect, finite-size charge corrections, 11 runs: 2 to 3 s each on 4 vCPUs (AMD EPYC), summing to 29 s.", "Its runs, timed or not, include those on the perfect crystal, and any on an element, but not those behind its hull of competing phases."]}}